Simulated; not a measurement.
{"formula": "Sb6O5F8", "space_group": "P1", "property": "infrared spectrum", "method": {"name": "r²SCAN+rVV10, from the harmonic vibrations at Γ and the Born charges, with the response to a field in r²SCAN", "program": "dft", "known_error": "In our tests of r²SCAN on 200 measured infrared and Raman lines of 41 crystals, half of the frequencies were within 1.6% and nine in ten within 7%, soft ones worst, but no intensity was compared with a measurement."}, "notes": ["By symmetry, the optical modes are 54A, seen in both Raman and infrared spectra.", "Only a few kinds of bond are examined in naming a mode's motion, so it may also stretch others.", "The lines are at their harmonic, transverse frequencies. Stability away from Γ wasn't calculated. Intensities are areas, averaged over directions and for a mole of the formula as it's written. A relative one has the largest as 100. Only the main shares of the kinetic energy are given.", "The values leave out spin–orbit coupling.", "The remaining notes are on the crystal's structure and ground state.", "The gap in r²SCAN+rVV10 is typically 20 to 30% too narrow, by our tests."], "caution": "The crystal's structure or ground state is in some doubt; see the notes after the results.", "values": {"infrared_active_lines": 54, "strongest_line_cm-1": 541, "its_intensity_km_per_mol": 859, "total_intensity_km_per_mol": 10398, "highest_polar_longitudinal_frequency_cm-1": 812, "lines": [{"frequency_cm-1": 31, "symmetry": "A", "relative_intensity": 8, "raman_active": true, "kinetic_energy": "Sb 76%, F 22%"}, {"frequency_cm-1": 33, "symmetry": "A", "relative_intensity": 0, "raman_active": true, "kinetic_energy": "Sb 70%, F 21%"}, {"frequency_cm-1": 35, "symmetry": "A", "relative_intensity": 1, "raman_active": true, "kinetic_energy": "Sb 78%, F 15%"}, {"frequency_cm-1": 42, "symmetry": "A", "relative_intensity": 4, "raman_active": true, "kinetic_energy": "Sb 78%, F 18%"}, {"frequency_cm-1": 58, "symmetry": "A", "relative_intensity": 4, "raman_active": true, "kinetic_energy": "Sb 61%, F 34%"}, {"frequency_cm-1": 64, "symmetry": "A", "relative_intensity": 1, "raman_active": true, "kinetic_energy": "Sb 61%, F 32%"}, {"frequency_cm-1": 69, "symmetry": "A", "relative_intensity": 2, "raman_active": true, "kinetic_energy": "Sb 69%, F 29%"}, {"frequency_cm-1": 72, "symmetry": "A", "relative_intensity": 6, "raman_active": true, "kinetic_energy": "Sb 54%, F 38%"}, {"frequency_cm-1": 76, "symmetry": "A", "relative_intensity": 2, "raman_active": true, "kinetic_energy": "Sb 53%, F 44%"}, {"frequency_cm-1": 82, "symmetry": "A", "relative_intensity": 3, "raman_active": true, "kinetic_energy": "Sb 67%, F 29%"}, {"frequency_cm-1": 87, "symmetry": "A", "relative_intensity": 32, "raman_active": true, "kinetic_energy": "Sb 73%, F 16%"}, {"frequency_cm-1": 97, "symmetry": "A", "relative_intensity": 3, "raman_active": true, "kinetic_energy": "Sb 53%, F 43%"}, {"frequency_cm-1": 110, "symmetry": "A", "relative_intensity": 26, "raman_active": true, "kinetic_energy": "F 46%, Sb 28%, O 26%"}, {"frequency_cm-1": 119, "symmetry": "A", "relative_intensity": 8, "raman_active": true, "kinetic_energy": "F 66%, Sb 26%"}, {"frequency_cm-1": 128, "symmetry": "A", "relative_intensity": 59, "raman_active": true, "kinetic_energy": "F 57%, Sb 30%"}, {"frequency_cm-1": 132, "symmetry": "A", "relative_intensity": 32, "raman_active": true, "kinetic_energy": "F 62%, Sb 26%"}, {"frequency_cm-1": 138, "symmetry": "A", "relative_intensity": 77, "raman_active": true, "kinetic_energy": "F 50%, O 29%, Sb 22%", "motion": "stretches Sb–O"}, {"frequency_cm-1": 143, "symmetry": "A", "relative_intensity": 2, "raman_active": true, "kinetic_energy": "F 40%, Sb 40%, O 19%"}, {"frequency_cm-1": 153, "symmetry": "A", "relative_intensity": 6, "raman_active": true, "kinetic_energy": "F 51%, Sb 36%"}, {"frequency_cm-1": 158, "symmetry": "A", "relative_intensity": 0, "raman_active": true, "kinetic_energy": "F 60%, Sb 31%"}, {"frequency_cm-1": 160, "symmetry": "A", "relative_intensity": 9, "raman_active": true, "kinetic_energy": "F 66%, Sb 25%"}, {"frequency_cm-1": 169, "symmetry": "A", "relative_intensity": 8, "raman_active": true, "kinetic_energy": "F 69%, Sb 23%"}, {"frequency_cm-1": 174, "symmetry": "A", "relative_intensity": 1, "raman_active": true, "kinetic_energy": "F 53%, Sb 45%"}, {"frequency_cm-1": 183, "symmetry": "A", "relative_intensity": 7, "raman_active": true, "kinetic_energy": "F 78%"}, {"frequency_cm-1": 188, "symmetry": "A", "relative_intensity": 7, "raman_active": true, "kinetic_energy": "F 65%, Sb 28%"}, {"frequency_cm-1": 192, "symmetry": "A", "relative_intensity": 3, "raman_active": true, "kinetic_energy": "Sb 74%, F 16%"}, {"frequency_cm-1": 195, "symmetry": "A", "relative_intensity": 7, "raman_active": true, "kinetic_energy": "F 60%, Sb 36%"}, {"frequency_cm-1": 198, "symmetry": "A", "relative_intensity": 11, "raman_active": true, "kinetic_energy": "F 72%, Sb 15%"}, {"frequency_cm-1": 204, "symmetry": "A", "relative_intensity": 18, "raman_active": true, "kinetic_energy": "F 68%, Sb 17%, O 15%"}, {"frequency_cm-1": 207, "symmetry": "A", "relative_intensity": 77, "raman_active": true, "kinetic_energy": "F 59%, O 23%, Sb 18%"}, {"frequency_cm-1": 217, "symmetry": "A", "relative_intensity": 48, "raman_active": true, "kinetic_energy": "O 49%, F 41%", "motion": "stretches Sb–O"}, {"frequency_cm-1": 235, "symmetry": "A", "relative_intensity": 4, "raman_active": true, "kinetic_energy": "F 71%, O 21%"}, {"frequency_cm-1": 248, "symmetry": "A", "relative_intensity": 5, "raman_active": true, "kinetic_energy": "O 55%, F 36%"}, {"frequency_cm-1": 265, "symmetry": "A", "relative_intensity": 3, "raman_active": true, "kinetic_energy": "O 70%, F 24%"}, {"frequency_cm-1": 283, "symmetry": "A", "relative_intensity": 13, "raman_active": true, "kinetic_energy": "F 71%, O 15%"}, {"frequency_cm-1": 299, "symmetry": "A", "relative_intensity": 9, "raman_active": true, "kinetic_energy": "O 82%"}, {"frequency_cm-1": 342, "symmetry": "A", "relative_intensity": 38, "raman_active": true, "kinetic_energy": "F 99%", "motion": "stretches Sb–F"}, {"frequency_cm-1": 348, "symmetry": "A", "relative_intensity": 64, "raman_active": true, "kinetic_energy": "O 69%, Sb 21%"}, {"frequency_cm-1": 396, "symmetry": "A", "relative_intensity": 31, "raman_active": true, "kinetic_energy": "O 68%, Sb 20%"}, {"frequency_cm-1": 414, "symmetry": "A", "relative_intensity": 15, "raman_active": true, "kinetic_energy": "O 71%, Sb 20%"}, {"frequency_cm-1": 446, "symmetry": "A", "relative_intensity": 50, "raman_active": true, "kinetic_energy": "F 48%, O 40%", "motion": "stretches Sb–F"}, {"frequency_cm-1": 452, "symmetry": "A", "relative_intensity": 37, "raman_active": true, "kinetic_energy": "F 61%, O 29%", "motion": "stretches Sb–F"}, {"frequency_cm-1": 459, "symmetry": "A", "relative_intensity": 18, "raman_active": true, "kinetic_energy": "F 62%, O 26%", "motion": "stretches Sb–F"}, {"frequency_cm-1": 478, "symmetry": "A", "relative_intensity": 26, "raman_active": true, "kinetic_energy": "F 72%, O 17%", "motion": "stretches Sb–F"}, {"frequency_cm-1": 495, "symmetry": "A", "relative_intensity": 52, "raman_active": true, "kinetic_energy": "O 68%, F 23%", "motion": "stretches Sb–O"}, {"frequency_cm-1": 539, "symmetry": "A", "relative_intensity": 21, "raman_active": true, "kinetic_energy": "F 84%", "motion": "stretches Sb–F"}, {"frequency_cm-1": 541, "symmetry": "A", "relative_intensity": 100, "raman_active": true, "kinetic_energy": "F 80%", "motion": "stretches Sb–F"}, {"frequency_cm-1": 560, "symmetry": "A", "relative_intensity": 17, "raman_active": true, "kinetic_energy": "F 56%, O 34%", "motion": "stretches Sb–F"}, {"frequency_cm-1": 571, "symmetry": "A", "relative_intensity": 0, "raman_active": true, "kinetic_energy": "O 97%", "motion": "stretches Sb–O"}, {"frequency_cm-1": 587, "symmetry": "A", "relative_intensity": 37, "raman_active": true, "kinetic_energy": "F 79%", "motion": "stretches Sb–F"}, {"frequency_cm-1": 637, "symmetry": "A", "relative_intensity": 27, "raman_active": true, "kinetic_energy": "O 72%, F 18%", "motion": "stretches Sb–O"}, {"frequency_cm-1": 664, "symmetry": "A", "relative_intensity": 35, "raman_active": true, "kinetic_energy": "O 90%", "motion": "stretches Sb–O"}, {"frequency_cm-1": 749, "symmetry": "A", "relative_intensity": 70, "raman_active": true, "kinetic_energy": "O 91%", "motion": "stretches Sb–O"}, {"frequency_cm-1": 792, "symmetry": "A", "relative_intensity": 58, "raman_active": true, "kinetic_energy": "O 93%", "motion": "stretches Sb–O"}]}, "structure": {"cell": {"a": 4.159, "b": 5.947, "c": 13.111, "alpha": 83.32, "beta": 86.01, "gamma": 87.27}, "sites": [["Sb", "1a", 0, 0, 0], ["Sb", "1a", 0.0395, 1.0532, 0.2966], ["Sb", "1a", 0.4581, 0.4065, 0.8203], ["Sb", "1a", 0.5528, 0.3713, 0.142], ["Sb", "1a", 0.5599, 0.5384, 0.4972], ["Sb", "1a", 0.9662, 0.9947, 0.6958], ["O", "1a", 0.0618, 0.2623, 0.1582], ["O", "1a", 0.1014, 0.2141, 0.8782], ["O", "1a", 0.5921, 0.195, 0.722], ["O", "1a", 0.5546, 0.0978, 0.2433], ["O", "1a", 0.6017, 0.1884, 0.0221], ["F", "1a", 0.0708, 0.7775, 0.2305], ["F", "1a", 0.1358, 0.5195, 0.719], ["F", "1a", 0.0448, 0.5969, 0.4645], ["F", "1a", 0.5324, 0.8489, 0.4355], ["F", "1a", 0.6546, 0.8001, 0.6428], ["F", "1a", 0.588, 0.4421, 0.3608], ["F", "1a", 0.745, 0.8418, 0.9067], ["F", "1a", 1.0288, 0.1523, 0.5576]], "relaxed_in": "r²SCAN+rVV10", "starting_structure": "a calculated one from the Alexandria database"}, "ground_state": {"method": "r²SCAN+rVV10", "program": "dft", "energy_above_hull_meV_per_atom": 56, "magnetic_order": "none"}, "notes_on_the_results": {"notes": ["The Born charges, as means over directions and each element's atoms, are 3.54 for Sb, −2.14 for O and −1.31 for F. A line's dipole needn't follow from the mean Born charges, since their principal values run from 2.20 to 5.27 for Sb, from −4.19 to −0.76 for O and from −3.35 to −0.48 for F.", "The remaining notes are on the crystal's structure and ground state.", "The crystal's relaxation moved far from the starting structure.", "Started from a learned potential's guess instead, DFT relaxes the crystal into another form, with space group P1 and 16.87 Å³ per atom, which is 11 meV per atom lower.", "Another structure of this formula, one from the Materials Project in space group P2_1/c, lies 21 meV per atom below the crystal."]}, "run_times": {"this_property": ["r²SCAN+rVV10 finite-difference Γ-point phonons with their ground state (19 atoms, 32 k-points): 7.7 min on 16 vCPUs (Intel Xeon).", "r²SCAN DFPT permittivity and Born charges with their ground state (19 atoms, 32 k-points, further k-points of its own for the field's response): 23 s on 16 vCPUs (AMD EPYC).", "Together these used 2.2 vCPU-hours."]}}